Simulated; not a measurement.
{"formula": "Ba2PdInO6", "space_group": "Fm-3m", "property": "plasma frequency and Fermi velocity", "method": {"name": "r²SCAN", "program": "The DFT code and BoltzTraP2 26.3.1", "known_error": "In our tests on 28 metals, its plasma frequencies missed the measured ones by 13% in the median and were mostly too high, most of all in the magnets Fe and FeSn, at 1.7 and 2.6 times the measured."}, "notes": ["BoltzTraP2 interpolated the bands from 72 irreducible k-points. The sums over the Fermi surface are at 300 K, without spin–orbit coupling. The plasma frequency is Drude's, unscreened. All electrons are taken to have one mean free path λ, which isn't calculated. Correlations that make electrons heavier are left out.", "These are the figures of the magnetic order that is given, and can change much with that order.", "The remaining notes are on the crystal's structure and ground state.", "Without a U, r²SCAN can turn an insulating oxide or halide with moments into a metal.", "r²SCAN can give a metal moments that are too large, or that the real one lacks, and can choose the wrong order."], "caution": "The crystal's structure or ground state is in some doubt; see the notes after the results.", "structure": {"cell": {"a": 8.227}, "sites": [["Ba", "8c", 0.25, 0.25, 0.25], ["Pd", "4a", 0, 0, 0], ["In", "4b", 0.5, 0.5, 0.5], ["O", "24e", 0.2414, 0, 0]], "relaxed_in": "r²SCAN", "starting_structure": "a calculated one from the Alexandria database"}, "values": {"plasma_frequency_eV": 1.34, "rms_fermi_velocity_1e5_m_per_s": 1.29, "resistivity_times_mean_free_path_1e-16_ohm_m2": 37.0, "spin_polarisation_of_current_percent": -100}, "ground_state": {"method": "r²SCAN", "program": "dft", "energy_above_hull_meV_per_atom": 73, "magnetic_order": "ferromagnetic"}, "notes_on_the_results": {"notes": ["The mean plasma frequency is 0.02 eV for the majority spin and 1.34 eV for the minority spin, which add in squares. In these sums the two spins have 0.00 and 0.58 states per eV and atom. With one relaxation time, the current's spin polarisation is 100%, in favour of the minority spin.", "The remaining notes are on the crystal's structure and ground state.", "The Pd ions lie on a symmetry axis and, by a rough count from the net moment, may have their d level partly filled. Uniform strains that split it led to no clearly lower state, but no run started from a Jahn–Teller distortion that alternates from ion to ion. So r²SCAN could have missed a gap that needs such a distortion, or an order of the orbitals or charges."]}, "run_times": {"this_property": ["r²SCAN single point with band energies, 3 runs (10 atoms, 1,024 k-points, spin-polarised): from 8 s (bands at 72 k-points) to 30 s (bands at 320 k-points) on 16 vCPUs, summing to 50 s.", "BoltzTraP2, band interpolation and Boltzmann transport, 2 runs (10 atoms, 16 bands): 5 s (29 irreducible k-points) and 6 s (72 irreducible k-points) on 4 vCPUs (Intel Xeon).", "Together these used 14 vCPU-minutes."]}}